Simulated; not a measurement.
{"subject": "A step of wet etching: the Si–O bond of SiF₃–OSi(OH)₃, attacked in water by H₃PO₄ with H₃O⁺, with 3 further water molecules", "context": "The cluster is a free molecule that stands for one site of SiO₂, with no lattice to hold it. The etchant is met in hot phosphoric acid. Clusters and etchants are crossed systematically, so this needn't be a workable etch, and one step's rate isn't a film's etch rate.", "cluster_smiles": "O[Si](O)(O)[O:2][Si:1](F)(F)F", "etchant_smiles": "[OH:3]P(O)(O)=O.[OH3+]", "numbered_atoms": "1 is the centre, 2 leaves it, and 3 or an atom like it attacks. Protons on N, O, S and halogens are free to move, so the names are of the starting forms.", "total_charge": 1, "method": {"search": "A learned potential (OrbMol-v2), with a correction for the solvent that we fitted to DFT, searched at random for the complexes, intermediates and saddles, with protons passing directly or by way of the other molecules. It kept only paths on which the named etchant breaks the named bond, though a water may bind the centre too, and which leave the cluster's other bonds whole. So an attack by another of the molecules, on another bond or on a capping group may be faster. Most of that search ran on a quicker network that we taught to copy the potential, which then refined the lowest. All structures are closed shells, so no path by way of radicals, or of the solid's own electrons and holes, was searched.", "structures_and_vibrations": "B3LYP-D4 in PySCF, in a C-PCM continuum of water with SMD's radii (but at least 2 Å for metals), then converged the lowest candidates, followed each saddle downhill to both its ends by relaxations in short steps, and gave the vibrations, by differences of its forces. Its basis is def2-SVP on H to F, and def2-TZVP on heavier atoms without the main groups' f functions, with diffuse functions on N, chalcogens and halogens. Every structure, vibration and energy here is from DFT or beyond. ", "energies": "Final energies are single points by PySCF, in the def2-TZVPD basis with density fitting, in SMD's continuum of water at 25 °C, with SMD18's radii for Br and I and at least 2 Å for each metal. Elements past Kr have def2's scalar-relativistic core potentials, and there is no other relativity, no spin–orbit coupling and no counterpoise correction. The second continuum is C-PCM, with 1.2 times the van der Waals radii (1.32 Å for H, and at least 2.4 Å for metals) and no surface tensions. The values in a vacuum are on the same structures. There most ions with two or more negative charges don't bind their last electrons, which only the basis holds in. CCSD(T) is a composite estimate of its basis limit in a vacuum, with ωB97M-V's solvation energy added: Hartree–Fock in quadruple zeta, MP2's correlation extrapolated from triple and quadruple zeta (both by PySCF), and Psi4's DLPNO-CCSD(T) less its local MP2 in triple zeta, with its normal cut-offs, but for a tight one on pairs and looser ones on triples. The bases are jun-cc-pV(n+d)Z for H, B to F and Al to Cl, cc-pwCVnZ for the d block, and aug-cc-pwCVnZ less its highest diffuse shell for the heavier p block, with core potentials from Cu on. The d block's outer cores and the heavier p block's d shells are correlated, and other cores are frozen. On 14 small reactions of ours, the local approximation was 0.014 eV (0.6% of their mean size) from canonical CCSD(T) on average, and at most 0.04 eV (3%), and bound every complex a little too weakly.", "charges_and_bond_orders": "Charges, Wiberg's bond orders (both in intrinsic atomic orbitals) and frontier levels are ωB97M-V's in SMD. Atoms are numbered by their lines in that point's own structure, and angles are in degrees.", "free_energies": "A free energy adds to each method's energy the zero-point and thermal terms of a rigid rotor and harmonic oscillator, with Grimme's free-rotor entropy for soft modes, at 1 mol/L. Each state is the lowest arrangement that was found for it, with no symmetry number or entropy of conformers, so values are for one bond. Changes of conformer and of hydrogen bonds, the moves of protons away from an intermediate's centre or within the reactants' and products' complexes, and a metal's uptake of water are all taken to be fast.", "barriers_and_rates": "The barrier is the largest rise in free energy along the path, from the separate reactants, their complex, or any intermediate that is reached before that rise's top. B3LYP-D4, with estimated thermal terms, judges which minima off the path are so reached. But where such a minimum seemed deep enough to raise the barrier, and its way in lay within about 30 kJ/mol of that top, ωB97M-V at 25 °C settles it for all methods. Every method's barrier is along the path that is lowest by ωB97M-V, which needn't be its own lowest. Rates are Eyring's, with no tunnelling or recrossing. The continuum is that of pure water at 25 °C at every temperature, which is a rough stand-in for a hot or concentrated bath, and its own entropy is counted in the energy. Bringing molecules together costs a gas's entropy here, so a barrier from the separate reactants probably grows too fast with temperature, by roughly 15 kJ/mol in 100 K, and these rates give no reliable activation energy."}, "known_errors": "These calculations missed their check against measurements, in every method. On 31 measured rates of molecules in water, ωB97M-V's barriers are 13 kJ/mol (17%) off on average, which is over a hundredfold in rate. It orders 49 of 53 clearly different pairs of molecules' rates rightly, but its differences are about as far off as the measured ones are large. Against 19 etch rates of Si, Ge and their compounds, each taken as one site's barrier, it's 27 kJ/mol (30%) off, and orders only 16 of 21 clear pairs rightly, so it doesn't predict selectivities. Its 22 activation energies are 30 kJ/mol (51%) too low on average. No molecule tested an oxidation, fluoride's attack on Si, or any bond of Si or Ge but Si–O, and nothing tested HfO₂, ZrO₂, a low-k film or any III–V compound but AlN. For Si–O bonds, ωB97M-V's barriers are 13 kJ/mol (19%) too high on average for four methylsiloxanes with H₃O⁺ and OH⁻, but 30 (30%) too low against six etch rates of silica. In our own tests, three new searches in place of the one, with an earlier and less thorough way of following them up, moved 102 barriers by 4 kJ/mol (6%) on average, 13 of them by over 10, and by at most 26. Converging and vibrating the structures again in a triple-zeta basis on every atom moved 21 smaller cases' barriers by 1.2 kJ/mol (1.4%) on average, and by at most 4. The forces leave out the grid's response. Adding it, on a finer grid, moved 34 structures' free energies by 0.3 kJ/mol on average (0.4% of a typical barrier), and by at most 3.", "separate_reactants": {"about": "The zero of every level is the cluster alone at 1 mol/L, and the etchant together with its waters at 1 mol/L, each in the continuum. That leaves out the coming together of H₃PO₄ and H₃O⁺ from a dilute bath, whose free energy is +10 kJ/mol by ωB97M-V at 1 mol/L, from three waters round each. The etchant's waters are arranged as in a further search, for forms with fewer hydrogen bonds, whose softer vibrations lower the free energy. ", "cluster": {"centre": "Si6", "centre's_charge": 2.16, "centre's_neighbours": [{"atoms": "Si6–O5", "group": "O(Si), which leaves", "length_ang": 1.58, "bond_order": 0.79, "charge": -1.03, "hydrogen_bonds_accepted": 0}, {"atoms": "Si6–F7", "group": "F", "length_ang": 1.584, "bond_order": 0.66, "charge": -0.57, "hydrogen_bonds_accepted": 0, "angle_from_the_leaving_atom": 112}, {"atoms": "Si6–F8", "group": "F", "length_ang": 1.582, "bond_order": 0.67, "charge": -0.57, "hydrogen_bonds_accepted": 0, "angle_from_the_leaving_atom": 111}, {"atoms": "Si6–F9", "group": "F", "length_ang": 1.584, "bond_order": 0.66, "charge": -0.57, "hydrogen_bonds_accepted": 0, "angle_from_the_leaving_atom": 112}], "highest_filled_eV": -11.769, "lowest_empty_eV": 0.443, "imaginary_modes_counted_as_real_per_cm": ["36i"]}, "etchant_with_its_waters": {"molecules": "H₄PO₄⁺ + 4 H₂O", "highest_filled_eV": -12.009, "imaginary_modes_counted_as_real_per_cm": ["22i"]}}, "mechanism": "associative: the centre takes a new group, and the bond breaks afterwards", "lowest_path_found": [{"point": "the reactants' complex", "molecules": "Si₂H₃O₄F₃ + H₃PO₄ + H₃O⁺ + 3 H₂O", "free_energy_at_25_C_kJ_per_mol": {"ωB97M-V": 35.4, "PBE0-D3(BJ)": 29.7, "r²SCAN-D4": 28.7, "LC-ωPBE-D3(BJ)": 39.4, "ωB97M-V in C-PCM": 47.6}, "energy_without_thermal_terms_by_ωB97M-V_kJ_per_mol": -60.2, "centre": "Si6", "centre's_charge": 2.13, "centre's_neighbours": [{"atoms": "Si6–O5", "group": "O(Si), which leaves", "length_ang": 1.58, "bond_order": 0.78, "charge": -1.02, "hydrogen_bonds_accepted": 0}, {"atoms": "Si6–F7", "group": "F", "length_ang": 1.582, "bond_order": 0.66, "charge": -0.56, "hydrogen_bonds_accepted": 0, "angle_from_the_leaving_atom": 115}, {"atoms": "Si6–F8", "group": "F", "length_ang": 1.593, "bond_order": 0.65, "charge": -0.57, "hydrogen_bonds_accepted": 0, "angle_from_the_leaving_atom": 109}, {"atoms": "Si6–F9", "group": "F", "length_ang": 1.583, "bond_order": 0.66, "charge": -0.56, "hydrogen_bonds_accepted": 0, "angle_from_the_leaving_atom": 113}]}, {"point": "saddle 1", "what": "Between the two ends of its descents, Si6–O14 forms and H26 moves from O12 to O15.", "unstable_mode_per_cm": "165i", "that_mode_mostly_changes": ["Si6–O14"], "free_energy_at_25_C_kJ_per_mol": {"ωB97M-V": 34.5, "PBE0-D3(BJ)": 34.0, "r²SCAN-D4": 30.5, "LC-ωPBE-D3(BJ)": 39.3, "ωB97M-V in C-PCM": 48.6}, "energy_without_thermal_terms_by_ωB97M-V_kJ_per_mol": -60.2, "note": "By ωB97M-V, with the thermal terms, it lies under a neighbouring minimum, and so is no barrier from that side.", "centre": "Si6", "centre's_charge": 2.08, "centre's_neighbours": [{"atoms": "Si6–O5", "group": "O(Si), which leaves", "length_ang": 1.605, "bond_order": 0.73, "charge": -1.02, "hydrogen_bonds_accepted": 0}, {"atoms": "Si6–F7", "group": "F", "length_ang": 1.596, "bond_order": 0.64, "charge": -0.57, "hydrogen_bonds_accepted": 0, "angle_from_the_leaving_atom": 119}, {"atoms": "Si6–F8", "group": "F", "length_ang": 1.597, "bond_order": 0.64, "charge": -0.57, "hydrogen_bonds_accepted": 0, "angle_from_the_leaving_atom": 119}, {"atoms": "Si6–F9", "group": "F", "length_ang": 1.625, "bond_order": 0.6, "charge": -0.6, "hydrogen_bonds_accepted": 0, "angle_from_the_leaving_atom": 100}, {"atoms": "Si6–O14", "group": "O(P)", "length_ang": 2.234, "bond_order": 0.23, "charge": -0.97, "hydrogen_bonds_accepted": 1, "angle_from_the_leaving_atom": 85}], "other_changing_bonds": [{"atoms": "O12–H26", "length_ang": 1.067, "bond_order": 0.58}, {"atoms": "O15–H26", "length_ang": 1.417, "bond_order": 0.25}]}, {"point": "intermediate 1", "what": "an adduct", "molecules": "Si₂H₆PO₈F₃ + H₃O⁺ + 3 H₂O", "free_energy_at_25_C_kJ_per_mol": {"ωB97M-V": 32.0, "PBE0-D3(BJ)": 27.9, "r²SCAN-D4": 26.4, "LC-ωPBE-D3(BJ)": 34.3, "ωB97M-V in C-PCM": 50.7}, "energy_without_thermal_terms_by_ωB97M-V_kJ_per_mol": -73.4, "centre": "Si6", "centre's_charge": 2.04, "centre's_neighbours": [{"atoms": "Si6–O5", "group": "O(Si), which leaves", "length_ang": 1.636, "bond_order": 0.69, "charge": -1.02, "hydrogen_bonds_accepted": 0}, {"atoms": "Si6–F7", "group": "F", "length_ang": 1.624, "bond_order": 0.61, "charge": -0.59, "hydrogen_bonds_accepted": 0, "angle_from_the_leaving_atom": 121}, {"atoms": "Si6–F8", "group": "F", "length_ang": 1.667, "bond_order": 0.55, "charge": -0.63, "hydrogen_bonds_accepted": 0, "angle_from_the_leaving_atom": 93}, {"atoms": "Si6–F9", "group": "F", "length_ang": 1.637, "bond_order": 0.59, "charge": -0.58, "hydrogen_bonds_accepted": 1, "angle_from_the_leaving_atom": 119}, {"atoms": "Si6–O14", "group": "O(P)", "length_ang": 1.834, "bond_order": 0.45, "charge": -0.96, "hydrogen_bonds_accepted": 0, "angle_from_the_leaving_atom": 90}]}, {"point": "saddle 2", "what": "Between the two ends of its descents, Si6–O16 forms.", "unstable_mode_per_cm": "64i", "that_mode_mostly_changes": ["Si6–O16"], "free_energy_at_25_C_kJ_per_mol": {"ωB97M-V": 49.6, "PBE0-D3(BJ)": 51.6, "r²SCAN-D4": 47.0, "LC-ωPBE-D3(BJ)": 52.2, "ωB97M-V in C-PCM": 72.1}, "energy_without_thermal_terms_by_ωB97M-V_kJ_per_mol": -57.3, "centre": "Si6", "centre's_charge": 2.01, "centre's_neighbours": [{"atoms": "Si6–O5", "group": "O(Si), which leaves", "length_ang": 1.688, "bond_order": 0.62, "charge": -1.03, "hydrogen_bonds_accepted": 0}, {"atoms": "Si6–F7", "group": "F", "length_ang": 1.626, "bond_order": 0.59, "charge": -0.6, "hydrogen_bonds_accepted": 0, "angle_from_the_leaving_atom": 105}, {"atoms": "Si6–F8", "group": "F", "length_ang": 1.641, "bond_order": 0.58, "charge": -0.6, "hydrogen_bonds_accepted": 0, "angle_from_the_leaving_atom": 150}, {"atoms": "Si6–F9", "group": "F", "length_ang": 1.674, "bond_order": 0.55, "charge": -0.62, "hydrogen_bonds_accepted": 0, "angle_from_the_leaving_atom": 91}, {"atoms": "Si6–O14", "group": "O(P)", "length_ang": 1.783, "bond_order": 0.51, "charge": -0.96, "hydrogen_bonds_accepted": 0, "angle_from_the_leaving_atom": 88}, {"atoms": "Si6–O16", "group": "OH₂", "length_ang": 2.784, "bond_order": 0.07, "charge": -0.69, "hydrogen_bonds_accepted": 1, "angle_from_the_leaving_atom": 76}]}, {"point": "intermediate 2", "what": "an adduct", "molecules": "Si₂H₈PO₉F₃ + H₃O⁺ + 2 H₂O", "free_energy_at_25_C_kJ_per_mol": {"ωB97M-V": 44.1, "PBE0-D3(BJ)": 50.7, "r²SCAN-D4": 41.2, "LC-ωPBE-D3(BJ)": 47.0, "ωB97M-V in C-PCM": 69.0}, "energy_without_thermal_terms_by_ωB97M-V_kJ_per_mol": -62.1, "centre": "Si6", "centre's_charge": 1.96, "centre's_neighbours": [{"atoms": "Si6–O5", "group": "O(Si), which leaves", "length_ang": 1.694, "bond_order": 0.6, "charge": -1.02, "hydrogen_bonds_accepted": 0}, {"atoms": "Si6–F7", "group": "F", "length_ang": 1.707, "bond_order": 0.48, "charge": -0.59, "hydrogen_bonds_accepted": 1, "angle_from_the_leaving_atom": 92}, {"atoms": "Si6–F8", "group": "F", "length_ang": 1.676, "bond_order": 0.53, "charge": -0.63, "hydrogen_bonds_accepted": 0, "angle_from_the_leaving_atom": 95}, {"atoms": "Si6–F9", "group": "F", "length_ang": 1.666, "bond_order": 0.54, "charge": -0.63, "hydrogen_bonds_accepted": 0, "angle_from_the_leaving_atom": 98}, {"atoms": "Si6–O14", "group": "O(P)", "length_ang": 1.816, "bond_order": 0.46, "charge": -0.95, "hydrogen_bonds_accepted": 0, "angle_from_the_leaving_atom": 94}, {"atoms": "Si6–O16", "group": "OH₂", "length_ang": 1.95, "bond_order": 0.36, "charge": -0.66, "hydrogen_bonds_accepted": 0, "angle_from_the_leaving_atom": 175}]}, {"point": "saddle 3", "what": "Between the two ends of its descents, H27 moves from O17 to O5.", "unstable_mode_per_cm": "417i", "that_mode_mostly_changes": ["O5–H27", "O17–H27"], "free_energy_at_25_C_kJ_per_mol": {"ωB97M-V": 42.5, "PBE0-D3(BJ)": 46.9, "r²SCAN-D4": 36.0, "LC-ωPBE-D3(BJ)": 41.6, "ωB97M-V in C-PCM": 62.0}, "energy_without_thermal_terms_by_ωB97M-V_kJ_per_mol": -50.7, "note": "By ωB97M-V, with the thermal terms, it lies under a neighbouring minimum, and so is no barrier from that side.", "centre": "Si6", "centre's_charge": 1.96, "centre's_neighbours": [{"atoms": "Si6–O5", "group": "O(Si), which leaves", "length_ang": 1.827, "bond_order": 0.45, "charge": -0.91, "hydrogen_bonds_accepted": 1}, {"atoms": "Si6–F7", "group": "F", "length_ang": 1.659, "bond_order": 0.55, "charge": -0.62, "hydrogen_bonds_accepted": 0, "angle_from_the_leaving_atom": 92}, {"atoms": "Si6–F8", "group": "F", "length_ang": 1.689, "bond_order": 0.52, "charge": -0.61, "hydrogen_bonds_accepted": 1, "angle_from_the_leaving_atom": 175}, {"atoms": "Si6–F9", "group": "F", "length_ang": 1.671, "bond_order": 0.53, "charge": -0.62, "hydrogen_bonds_accepted": 0, "angle_from_the_leaving_atom": 89}, {"atoms": "Si6–O14", "group": "O(P)", "length_ang": 1.758, "bond_order": 0.51, "charge": -0.97, "hydrogen_bonds_accepted": 0, "angle_from_the_leaving_atom": 87}, {"atoms": "Si6–O16", "group": "OH₂", "length_ang": 1.895, "bond_order": 0.4, "charge": -0.69, "hydrogen_bonds_accepted": 0, "angle_from_the_leaving_atom": 88}], "other_changing_bonds": [{"atoms": "O5–H27", "length_ang": 1.229, "bond_order": 0.39}, {"atoms": "O17–H27", "length_ang": 1.191, "bond_order": 0.43}], "other_imaginary_modes_counted_as_real_per_cm": ["99i", "27i"]}, {"point": "intermediate 3", "what": "an adduct", "molecules": "Si₂H₈PO₉F₃ + H₃O⁺ + 2 H₂O", "free_energy_at_25_C_kJ_per_mol": {"ωB97M-V": 54.5, "PBE0-D3(BJ)": 60.4, "r²SCAN-D4": 54.0, "LC-ωPBE-D3(BJ)": 57.7, "ωB97M-V in C-PCM": 78.8}, "energy_without_thermal_terms_by_ωB97M-V_kJ_per_mol": -59.4, "centre": "Si6", "centre's_charge": 1.98, "centre's_neighbours": [{"atoms": "Si6–O5", "group": "OH(Si), which leaves", "length_ang": 1.936, "bond_order": 0.35, "charge": -0.81, "hydrogen_bonds_accepted": 0}, {"atoms": "Si6–F7", "group": "F", "length_ang": 1.652, "bond_order": 0.56, "charge": -0.62, "hydrogen_bonds_accepted": 0, "angle_from_the_leaving_atom": 89}, {"atoms": "Si6–F8", "group": "F", "length_ang": 1.672, "bond_order": 0.54, "charge": -0.6, "hydrogen_bonds_accepted": 1, "angle_from_the_leaving_atom": 177}, {"atoms": "Si6–F9", "group": "F", "length_ang": 1.658, "bond_order": 0.55, "charge": -0.62, "hydrogen_bonds_accepted": 0, "angle_from_the_leaving_atom": 86}, {"atoms": "Si6–O14", "group": "O(P)", "length_ang": 1.734, "bond_order": 0.53, "charge": -0.97, "hydrogen_bonds_accepted": 0, "angle_from_the_leaving_atom": 85}, {"atoms": "Si6–O16", "group": "OH₂", "length_ang": 1.864, "bond_order": 0.42, "charge": -0.69, "hydrogen_bonds_accepted": 0, "angle_from_the_leaving_atom": 87}]}, {"point": "saddle 4", "what": "Between the two ends of its descents, Si6–O5 breaks.", "unstable_mode_per_cm": "44i", "that_mode_mostly_changes": ["O5–Si6"], "free_energy_at_25_C_kJ_per_mol": {"ωB97M-V": 64.2, "PBE0-D3(BJ)": 65.4, "r²SCAN-D4": 59.2, "LC-ωPBE-D3(BJ)": 66.8, "ωB97M-V in C-PCM": 79.0}, "energy_without_thermal_terms_by_ωB97M-V_kJ_per_mol": -38.2, "centre": "Si6", "centre's_charge": 2.03, "centre's_neighbours": [{"atoms": "Si6–O5", "group": "OH(Si), which leaves", "length_ang": 3.023, "bond_order": 0.04, "charge": -0.9, "hydrogen_bonds_accepted": 0}, {"atoms": "Si6–F7", "group": "F", "length_ang": 1.659, "bond_order": 0.57, "charge": -0.61, "hydrogen_bonds_accepted": 0, "angle_from_the_leaving_atom": 93}, {"atoms": "Si6–F8", "group": "F", "length_ang": 1.612, "bond_order": 0.61, "charge": -0.59, "hydrogen_bonds_accepted": 0, "angle_from_the_leaving_atom": 168}, {"atoms": "Si6–F9", "group": "F", "length_ang": 1.633, "bond_order": 0.6, "charge": -0.6, "hydrogen_bonds_accepted": 0, "angle_from_the_leaving_atom": 71}, {"atoms": "Si6–O14", "group": "O(P)", "length_ang": 1.703, "bond_order": 0.59, "charge": -0.97, "hydrogen_bonds_accepted": 0, "angle_from_the_leaving_atom": 78}, {"atoms": "Si6–O16", "group": "OH₂", "length_ang": 1.796, "bond_order": 0.49, "charge": -0.7, "hydrogen_bonds_accepted": 0, "angle_from_the_leaving_atom": 72}]}, {"point": "the products' complex", "molecules": "SiH₄PO₅F₃ + SiH₄O₄ + H₃O⁺ + 2 H₂O", "free_energy_at_25_C_kJ_per_mol": {"ωB97M-V": 38.0, "PBE0-D3(BJ)": 35.3, "r²SCAN-D4": 33.1, "LC-ωPBE-D3(BJ)": 39.9, "ωB97M-V in C-PCM": 53.0}, "energy_without_thermal_terms_by_ωB97M-V_kJ_per_mol": -62.5, "centre": "Si6", "centre's_charge": 2.04, "centre's_neighbours": [{"atoms": "Si6–O5", "group": "OH(Si), which leaves", "length_ang": 4.741, "bond_order": 0, "charge": -0.86, "hydrogen_bonds_accepted": 1}, {"atoms": "Si6–F7", "group": "F", "length_ang": 1.666, "bond_order": 0.56, "charge": -0.63, "hydrogen_bonds_accepted": 0}, {"atoms": "Si6–F8", "group": "F", "length_ang": 1.632, "bond_order": 0.6, "charge": -0.59, "hydrogen_bonds_accepted": 0}, {"atoms": "Si6–F9", "group": "F", "length_ang": 1.635, "bond_order": 0.58, "charge": -0.57, "hydrogen_bonds_accepted": 1}, {"atoms": "Si6–O14", "group": "O(P)", "length_ang": 1.797, "bond_order": 0.48, "charge": -0.96, "hydrogen_bonds_accepted": 0}, {"atoms": "Si6–O16", "group": "OH", "length_ang": 1.661, "bond_order": 0.69, "charge": -0.85, "hydrogen_bonds_accepted": 1}], "imaginary_modes_counted_as_real_per_cm": ["12i"]}], "barrier": {"at_25_C_kJ_per_mol": {"ωB97M-V": 64.2, "PBE0-D3(BJ)": 65.4, "r²SCAN-D4": 59.2, "LC-ωPBE-D3(BJ)": 66.8, "ωB97M-V in C-PCM": 79.0}, "range_over_the_methods_kJ_per_mol": 19.8, "that_range_as_percent_of_ωB97M-V's_barrier": 31, "by_ωB97M-V_it_runs": "from the separate reactants to saddle 4", "its_parts_by_ωB97M-V_kJ_per_mol": {"energy_in_a_vacuum": 28.1, "the_continuum": -66.2, "zero_point_energy": 25.8, "thermal_enthalpy": -12.1, "minus_T_times_entropy": 88.7}, "the_same_rise_by_the_structures'_B3LYP-D4_kJ_per_mol": 52.2}, "rates": [{"celsius": 25, "barrier_by_ωB97M-V_kJ_per_mol": 64.2, "log10_of_the_rate_per_second_with_1_mol_per_L_of_etchant_with_its_parts_together": {"ωB97M-V": 1.5, "PBE0-D3(BJ)": 1.3, "r²SCAN-D4": 2.4, "LC-ωPBE-D3(BJ)": 1.1, "ωB97M-V in C-PCM": -1.0}}, {"celsius": 80, "barrier_by_ωB97M-V_kJ_per_mol": 79.4, "log10_of_the_rate_per_second_with_1_mol_per_L_of_etchant_with_its_parts_together": {"ωB97M-V": 1.1, "PBE0-D3(BJ)": 1.0, "r²SCAN-D4": 1.9, "LC-ωPBE-D3(BJ)": 0.7, "ωB97M-V in C-PCM": -1.1}}, {"celsius": 160, "barrier_by_ωB97M-V_kJ_per_mol": 101.3, "log10_of_the_rate_per_second_with_1_mol_per_L_of_etchant_with_its_parts_together": {"ωB97M-V": 0.7, "PBE0-D3(BJ)": 0.6, "r²SCAN-D4": 1.3, "LC-ωPBE-D3(BJ)": 0.4, "ωB97M-V in C-PCM": -1.0}}], "another_path": {"mechanism": "associative: the centre takes a new group, and the bond breaks afterwards", "points": ["the reactants' complex", "saddle 1", "intermediate 1", {"point": "saddle 5", "what": "Between the two ends of its descents, H27 moves from O17 to O5.", "unstable_mode_per_cm": "445i", "that_mode_mostly_changes": ["O5–H27", "O17–H27"], "free_energy_at_25_C_kJ_per_mol": {"ωB97M-V": 56.1, "PBE0-D3(BJ)": 51.6, "r²SCAN-D4": 45.5, "LC-ωPBE-D3(BJ)": 51.2, "ωB97M-V in C-PCM": 78.0}, "energy_without_thermal_terms_by_ωB97M-V_kJ_per_mol": -24.9, "note": "By ωB97M-V, with the thermal terms, it lies under a neighbouring minimum, and so is no barrier from that side.", "centre": "Si6", "centre's_charge": 2.04, "centre's_neighbours": [{"atoms": "Si6–O5", "group": "O(Si), which leaves", "length_ang": 1.815, "bond_order": 0.47, "charge": -0.92, "hydrogen_bonds_accepted": 1}, {"atoms": "Si6–F7", "group": "F", "length_ang": 1.673, "bond_order": 0.55, "charge": -0.62, "hydrogen_bonds_accepted": 0, "angle_from_the_leaving_atom": 179}, {"atoms": "Si6–F8", "group": "F", "length_ang": 1.617, "bond_order": 0.62, "charge": -0.58, "hydrogen_bonds_accepted": 0, "angle_from_the_leaving_atom": 89}, {"atoms": "Si6–F9", "group": "F", "length_ang": 1.617, "bond_order": 0.62, "charge": -0.58, "hydrogen_bonds_accepted": 0, "angle_from_the_leaving_atom": 88}, {"atoms": "Si6–O14", "group": "O(P)", "length_ang": 1.671, "bond_order": 0.62, "charge": -0.97, "hydrogen_bonds_accepted": 0, "angle_from_the_leaving_atom": 87}], "other_changing_bonds": [{"atoms": "O5–H27", "length_ang": 1.214, "bond_order": 0.4}, {"atoms": "O17–H27", "length_ang": 1.202, "bond_order": 0.42}]}, {"point": "intermediate 4", "what": "an adduct", "molecules": "Si₂H₆PO₈F₃ + H₃O⁺ + 3 H₂O", "free_energy_at_25_C_kJ_per_mol": {"ωB97M-V": 56.7, "PBE0-D3(BJ)": 51.2, "r²SCAN-D4": 48.6, "LC-ωPBE-D3(BJ)": 56.0, "ωB97M-V in C-PCM": 72.0}, "energy_without_thermal_terms_by_ωB97M-V_kJ_per_mol": -40.7, "centre": "Si6", "centre's_charge": 2.06, "centre's_neighbours": [{"atoms": "Si6–O5", "group": "OH(Si), which leaves", "length_ang": 1.936, "bond_order": 0.38, "charge": -0.85, "hydrogen_bonds_accepted": 0}, {"atoms": "Si6–F7", "group": "F", "length_ang": 1.61, "bond_order": 0.63, "charge": -0.58, "hydrogen_bonds_accepted": 0, "angle_from_the_leaving_atom": 84}, {"atoms": "Si6–F8", "group": "F", "length_ang": 1.642, "bond_order": 0.58, "charge": -0.61, "hydrogen_bonds_accepted": 0, "angle_from_the_leaving_atom": 175}, {"atoms": "Si6–F9", "group": "F", "length_ang": 1.614, "bond_order": 0.62, "charge": -0.57, "hydrogen_bonds_accepted": 0, "angle_from_the_leaving_atom": 85}, {"atoms": "Si6–O14", "group": "O(P)", "length_ang": 1.645, "bond_order": 0.66, "charge": -0.97, "hydrogen_bonds_accepted": 0, "angle_from_the_leaving_atom": 91}]}, {"point": "saddle 6", "what": "Between the two ends of its descents, Si6–O5 breaks.", "unstable_mode_per_cm": "141i", "that_mode_mostly_changes": ["O5–Si6"], "free_energy_at_25_C_kJ_per_mol": {"ωB97M-V": 66.9, "PBE0-D3(BJ)": 61.3, "r²SCAN-D4": 58.2, "LC-ωPBE-D3(BJ)": 68.4, "ωB97M-V in C-PCM": 87.8}, "energy_without_thermal_terms_by_ωB97M-V_kJ_per_mol": -36.1, "centre": "Si6", "centre's_charge": 2.09, "centre's_neighbours": [{"atoms": "Si6–O5", "group": "OH(Si), which leaves", "length_ang": 2.26, "bond_order": 0.22, "charge": -0.87, "hydrogen_bonds_accepted": 0}, {"atoms": "Si6–F7", "group": "F", "length_ang": 1.592, "bond_order": 0.65, "charge": -0.57, "hydrogen_bonds_accepted": 0, "angle_from_the_leaving_atom": 79}, {"atoms": "Si6–F8", "group": "F", "length_ang": 1.616, "bond_order": 0.61, "charge": -0.59, "hydrogen_bonds_accepted": 0, "angle_from_the_leaving_atom": 175}, {"atoms": "Si6–F9", "group": "F", "length_ang": 1.595, "bond_order": 0.64, "charge": -0.56, "hydrogen_bonds_accepted": 0, "angle_from_the_leaving_atom": 80}, {"atoms": "Si6–O14", "group": "O(P)", "length_ang": 1.612, "bond_order": 0.72, "charge": -0.98, "hydrogen_bonds_accepted": 0, "angle_from_the_leaving_atom": 85}]}, "the products' complex"], "barrier_at_25_C_kJ_per_mol": {"ωB97M-V": 66.9, "PBE0-D3(BJ)": 61.3, "r²SCAN-D4": 58.2, "LC-ωPBE-D3(BJ)": 68.4, "ωB97M-V in C-PCM": 87.8}}, "a_third_path": {"mechanism": "associative: the centre takes a new group, and the bond breaks afterwards", "points": ["the reactants' complex", "saddle 1", "intermediate 1", {"point": "saddle 7", "what": "Between the two ends of its descents, Si6–O5 breaks and H25 moves from O18 to O5.", "unstable_mode_per_cm": "118i", "that_mode_mostly_changes": ["O5–Si6"], "free_energy_at_25_C_kJ_per_mol": {"ωB97M-V": 71.2, "PBE0-D3(BJ)": 70.2, "r²SCAN-D4": 67.7, "LC-ωPBE-D3(BJ)": 76.2, "ωB97M-V in C-PCM": 85.1}, "energy_without_thermal_terms_by_ωB97M-V_kJ_per_mol": -28.7, "centre": "Si6", "centre's_charge": 2.1, "centre's_neighbours": [{"atoms": "Si6–O5", "group": "OH(Si), which leaves", "length_ang": 2.335, "bond_order": 0.19, "charge": -0.89, "hydrogen_bonds_accepted": 0}, {"atoms": "Si6–F7", "group": "F", "length_ang": 1.586, "bond_order": 0.66, "charge": -0.56, "hydrogen_bonds_accepted": 0, "angle_from_the_leaving_atom": 78}, {"atoms": "Si6–F8", "group": "F", "length_ang": 1.608, "bond_order": 0.62, "charge": -0.59, "hydrogen_bonds_accepted": 0, "angle_from_the_leaving_atom": 176}, {"atoms": "Si6–F9", "group": "F", "length_ang": 1.588, "bond_order": 0.65, "charge": -0.56, "hydrogen_bonds_accepted": 0, "angle_from_the_leaving_atom": 79}, {"atoms": "Si6–O14", "group": "O(P)", "length_ang": 1.619, "bond_order": 0.7, "charge": -0.97, "hydrogen_bonds_accepted": 0, "angle_from_the_leaving_atom": 83}]}, "the products' complex"], "barrier_at_25_C_kJ_per_mol": {"ωB97M-V": 71.2, "PBE0-D3(BJ)": 70.2, "r²SCAN-D4": 67.7, "LC-ωPBE-D3(BJ)": 76.2, "ωB97M-V in C-PCM": 85.1}}, "net_reaction": {"about": "That bond's reaction with the neutral reagent, between separate molecules in the continuum with no explicit water, each at 1 mol/L but for water, which is pure. Against eight measured equilibria, ωB97M-V's net reactions are 28 kJ/mol (109%) too favourable for the four in which HF replaces a borate's OH, and 6 (47%) off on average for the rest.", "smiles": "O=P(O)(O)O + O[Si](O)(O)O[Si](F)(F)F >> O=P(O)(O)O[Si](F)(F)F + O[Si](O)(O)O", "free_energy_at_25_C_kJ_per_mol": {"ωB97M-V": 23.7, "PBE0-D3(BJ)": 23.8, "r²SCAN-D4": 23.9, "LC-ωPBE-D3(BJ)": 24.0, "CCSD(T)": 24.0, "ωB97M-V in C-PCM": 25.8}, "energy_without_thermal_terms_by_ωB97M-V_kJ_per_mol": 24.8}, "starts_in_the_search": 9404, "series": ["Si–OSi(OH)₃, with OH or F on the centre, in which what changes is the number of F groups on the centre", "SiF–OSi(OH)₃, with F or OSi(OH)₃ on the centre, in which what changes is the number of OSi(OH)₃ groups on the centre", "SiF₃ bound to another Si through O, in which what changes is the group that leaves", "SiF₃ bound to a glass's dopant through O, in which what changes is the group that leaves", "MF₃–OM(OH)₃, in which what changes is the element M", "MF₃–OSi(OH)₃, in which what changes is the element M", "SiF₃–OSi(OH)₃ with each etchant"], "structures_ang": {"the separate cluster": ["O -0.281 1.280 1.276", "Si -0.908 -0.029 0.536", "O -2.305 0.234 -0.246", "O -1.263 -1.268 1.523", "O 0.275 -0.456 -0.522", "Si 1.671 -0.263 -1.237", "F 1.926 1.240 -1.670", "F 1.758 -1.148 -2.545", "F 2.882 -0.685 -0.307", "H -0.795 1.749 1.951", "H -2.367 0.950 -0.896", "H -0.592 -1.604 2.136"], "the reactants' complex": ["O 0.710 0.705 -1.429", "Si 1.317 1.670 -0.253", "O 2.128 2.963 -0.815", "O 2.251 0.860 0.786", "O -0.019 2.284 0.464", "Si -1.264 3.239 0.650", "F -2.653 2.602 0.240", "F -1.108 4.506 -0.302", "F -1.377 3.841 2.109", "O -3.461 -1.433 -0.207", "P -1.888 -1.393 -0.341", "O -1.739 -0.137 -1.253", "O -1.262 -1.091 1.064", "O -1.299 -2.652 -0.875", "O 1.427 -1.636 1.418", "O 1.237 -2.929 -0.810", "O 2.157 -1.240 -2.591", "O -1.828 1.007 2.408", "H 1.286 0.036 -1.887", "H 3.027 2.857 -1.160", "H 1.997 -0.058 1.064", "H -3.818 -2.203 0.271", "H -0.790 0.195 -1.369", "H 0.456 -1.502 1.510", "H 1.443 -2.485 0.083", "H 1.732 -2.063 2.233", "H -1.538 -0.242 1.570", "H 0.212 -2.865 -0.889", "H 1.626 -2.332 -1.528", "H 3.123 -1.129 -2.593", "H 1.912 -1.432 -3.512", "H -1.262 1.031 3.196", "H -2.737 1.026 2.748"], "saddle 1": ["O -3.137 1.383 3.205", "Si -2.069 1.147 2.008", "O -1.870 2.446 1.026", "O -2.631 -0.081 1.094", "O -0.590 0.873 2.614", "Si 0.923 0.339 2.592", "F 1.189 -1.203 2.275", "F 2.098 1.355 2.217", "F 1.219 0.275 4.189", "O 0.503 2.820 -0.103", "P 0.822 1.399 -0.677", "O -0.072 1.086 -1.898", "O 2.284 1.592 -1.188", "O 0.677 0.314 0.372", "O -1.958 -0.497 -1.575", "O -0.611 -2.921 -1.905", "O 3.175 -0.728 -2.168", "O 1.434 -1.979 -0.644", "H -2.934 1.991 3.933", "H -2.626 2.816 0.543", "H -3.021 -0.866 1.508", "H -0.398 2.857 0.327", "H -0.460 -3.139 -2.841", "H 2.690 0.768 -1.591", "H -1.578 -1.399 -1.668", "H -0.886 0.411 -1.756", "H -2.229 -0.412 -0.633", "H -0.977 -3.728 -1.506", "H 3.062 -0.814 -3.130", "H 2.121 -1.621 -1.293", "H 4.107 -0.941 -1.994", "H 1.083 -1.161 -0.161", "H 0.657 -2.383 -1.171"], "intermediate 1": ["O -2.580 2.870 -1.124", "Si -1.650 1.596 -0.719", "O -2.027 0.409 -1.786", "O -0.050 1.861 -0.954", "O -1.919 1.218 0.833", "Si -1.503 0.273 2.102", "F -2.445 -0.966 2.564", "F -2.228 1.276 3.217", "F -0.049 0.500 2.819", "O -0.049 -2.950 -0.317", "P 0.150 -2.163 0.999", "O 1.642 -1.916 1.309", "O -0.239 -3.123 2.173", "O -0.669 -0.889 0.954", "O 1.656 2.029 1.104", "O 1.531 0.242 -2.214", "O 2.859 -0.096 -0.015", "O -0.310 -1.569 -2.450", "H -2.711 3.593 -0.491", "H -2.955 0.277 -2.036", "H 0.538 2.026 -0.165", "H -0.170 -2.420 -1.189", "H 0.899 0.941 -1.830", "H -1.145 -3.483 2.156", "H 2.590 0.750 0.435", "H 2.073 2.873 1.340", "H 1.252 1.688 1.923", "H 2.143 0.016 -1.434", "H 0.934 -0.558 -2.392", "H 2.147 -1.204 0.768", "H 3.829 -0.139 0.001", "H -0.497 -2.042 -3.278", "H -1.047 -0.920 -2.302"], "saddle 2": ["O -0.214 1.358 -2.144", "Si -0.048 2.071 -0.665", "O 0.472 3.583 -0.963", "O -1.447 2.043 0.191", "O 0.970 1.088 0.109", "Si 1.754 0.954 1.598", "F 3.291 1.404 1.318", "F 1.750 0.503 3.175", "F 1.189 2.463 2.053", "O 3.043 -2.803 0.159", "P 2.034 -1.615 -0.040", "O 2.660 -0.783 -1.230", "O 0.706 -2.209 -0.407", "O 2.023 -0.772 1.239", "O -0.794 -1.189 -2.246", "O -0.886 0.287 2.180", "O -3.050 -1.417 -0.932", "O -1.393 -1.928 1.083", "H -0.558 1.865 -2.897", "H 0.552 4.216 -0.233", "H -2.172 2.655 -0.006", "H 3.931 -2.564 0.481", "H 2.218 0.079 -1.358", "H -3.577 -0.603 -0.857", "H -1.713 -1.266 -1.829", "H -1.156 0.426 3.101", "H -2.107 -1.756 0.399", "H -1.225 -1.031 1.584", "H -1.320 0.989 1.644", "H -0.152 -1.622 -1.582", "H -3.670 -2.112 -1.210", "H -0.565 -0.203 -2.268", "H -0.546 -2.109 0.553"], "intermediate 2": ["O -1.759 -0.455 1.504", "Si -1.604 1.111 0.945", "O -2.696 1.418 -0.237", "O -1.888 2.169 2.150", "O -0.175 1.139 0.249", "Si 1.463 1.533 0.418", "F 1.666 1.666 -1.272", "F 1.487 1.363 2.085", "F 1.300 3.186 0.537", "O 0.526 -1.736 1.646", "P 1.438 -1.571 0.401", "O 2.599 -2.604 0.554", "O 0.685 -2.018 -0.874", "O 2.027 -0.186 0.260", "O -2.018 -0.057 -2.508", "O 3.382 1.869 0.508", "O 0.427 -0.040 -2.797", "O -1.807 -2.243 -0.752", "H -2.420 -0.666 2.184", "H -3.643 1.463 -0.032", "H -1.371 2.117 2.968", "H -0.366 -1.261 1.653", "H 3.326 -2.355 1.153", "H 0.858 0.693 -2.275", "H -2.129 -0.925 -2.062", "H 3.925 1.123 0.818", "H -2.185 -3.137 -0.724", "H -0.353 -2.184 -0.812", "H 3.641 2.646 1.034", "H 0.680 -0.864 -2.315", "H -0.661 0.024 -2.677", "H -2.308 0.592 -1.825", "H -2.043 -1.808 0.094"], "saddle 3": ["O 1.421 0.593 -1.425", "Si 0.410 1.660 -0.716", "O -0.950 1.697 -1.639", "O 1.037 3.150 -0.535", "O 0.151 1.194 0.835", "Si -0.872 -0.131 1.566", "F -2.273 0.660 1.162", "F -1.699 -1.433 2.255", "F -0.732 0.633 3.046", "O 0.226 -3.224 -0.363", "P -1.034 -2.322 -0.619", "O -2.214 -3.037 0.147", "O -1.381 -2.244 -2.071", "O -0.773 -0.945 0.010", "O -1.821 -0.134 -3.254", "O 0.742 -1.013 2.025", "O 1.205 2.538 2.549", "O 2.269 -1.594 -0.020", "H 1.634 0.664 -2.369", "H -1.624 2.379 -1.482", "H 1.311 3.671 -1.304", "H 1.427 -1.201 1.311", "H -2.238 -2.790 1.098", "H -1.631 -1.064 -2.750", "H -1.302 -0.115 -4.079", "H -1.476 0.607 -2.655", "H 0.682 1.900 1.690", "H 1.201 -0.669 2.809", "H 1.175 3.488 2.332", "H 1.091 -2.717 -0.310", "H 0.674 2.418 3.358", "H 3.216 -1.799 0.017", "H 2.148 -0.821 -0.621"], "intermediate 3": ["O 1.524 0.969 -0.893", "Si 0.504 2.048 -0.282", "O -0.883 2.055 -1.142", "O 1.258 3.478 -0.202", "O 0.145 1.658 1.330", "Si -0.960 0.294 2.145", "F -2.297 1.140 1.669", "F -1.833 -0.940 2.859", "F -0.782 1.162 3.547", "O 0.238 -2.389 -0.669", "P -1.120 -1.840 -0.098", "O -1.589 -2.879 0.996", "O -2.111 -1.719 -1.206", "O -0.809 -0.510 0.616", "O -1.535 0.115 -2.847", "O 0.624 -0.565 2.620", "O 0.934 -0.665 -2.921", "O 2.196 -1.228 0.665", "H 1.323 0.415 -1.698", "H -1.610 2.656 -0.907", "H 0.821 4.264 0.162", "H 1.301 -0.833 1.913", "H -1.854 -2.461 1.845", "H -1.861 -0.643 -2.211", "H -0.590 -0.170 -3.076", "H -1.404 0.912 -2.255", "H 0.476 2.286 2.000", "H 1.094 -0.235 3.404", "H 0.886 -1.524 -2.458", "H 1.050 -2.112 -0.146", "H 1.515 -0.786 -3.689", "H 3.103 -1.542 0.809", "H 2.246 -0.412 0.118"], "saddle 4": ["O 0.811 1.568 -1.395", "Si -0.580 2.237 -0.837", "O -1.792 1.582 -1.747", "O -0.590 3.863 -0.925", "O -0.804 1.786 0.696", "Si -0.972 -1.068 1.678", "F -2.587 -1.187 1.315", "F -0.766 -2.516 2.357", "F -1.330 -0.049 2.904", "O -2.068 -3.213 -0.746", "P -1.225 -1.963 -1.206", "O -2.271 -0.986 -1.822", "O -0.175 -2.428 -2.154", "O -0.575 -1.278 0.035", "O 2.254 -2.365 -1.611", "O 0.724 -0.515 1.886", "O 0.947 1.928 2.790", "O 2.318 -0.277 -0.147", "H 1.107 1.745 -2.302", "H -2.653 2.030 -1.772", "H -0.445 4.313 -1.771", "H 1.357 -0.507 1.093", "H -2.065 0.002 -1.818", "H 2.500 -3.150 -1.088", "H 2.355 -1.536 -1.007", "H 1.230 -2.433 -1.845", "H -0.175 2.040 1.410", "H 0.866 0.356 2.373", "H 1.820 2.348 2.724", "H -2.843 -3.012 -0.189", "H 0.601 2.166 3.665", "H 3.191 0.075 0.091", "H 1.839 0.443 -0.637"], "the products' complex": ["O 0.667 0.030 3.054", "Si 1.237 -1.132 2.083", "O 0.061 -1.712 1.109", "O 1.833 -2.239 3.116", "O 2.398 -0.597 1.028", "Si -0.911 2.784 0.728", "F -1.773 3.964 1.527", "F -0.443 3.861 -0.406", "F 0.049 2.560 2.032", "O 1.713 0.092 -1.341", "P 0.707 1.253 -1.452", "O -0.325 0.920 -2.550", "O 1.518 2.485 -1.976", "O 0.074 1.529 -0.100", "O 0.532 -2.776 -1.285", "O -2.239 1.811 0.514", "O -1.556 -1.299 -2.157", "O -2.207 -0.753 0.296", "H 0.466 0.914 2.696", "H 0.295 -2.178 0.256", "H 2.161 -3.084 2.775", "H 2.050 -0.157 -0.411", "H -0.853 0.046 -2.445", "H 1.074 3.351 -1.893", "H 1.346 -2.402 -1.663", "H -3.074 2.150 0.876", "H 3.245 -0.257 1.360", "H -1.351 -1.083 0.730", "H -2.228 0.262 0.382", "H -0.842 -1.968 -1.983", "H -2.147 -1.666 -2.834", "H 0.614 -3.739 -1.380", "H -2.093 -0.969 -0.688"], "saddle 5": ["O 1.215 0.623 -1.536", "Si 0.254 1.739 -0.832", "O -1.141 1.782 -1.682", "O 1.041 3.156 -0.763", "O -0.023 1.421 0.768", "Si -0.959 0.074 1.545", "F -1.792 -1.188 2.260", "F -2.207 1.082 1.750", "F 0.169 0.036 2.703", "O -0.236 -3.228 0.233", "P -1.101 -2.213 -0.425", "O -2.646 -2.481 -0.227", "O -0.904 -2.158 -1.952", "O -0.809 -0.758 0.104", "O -1.996 -0.313 -3.249", "O 1.943 -2.658 1.364", "O 0.750 2.996 2.428", "O 2.960 -0.644 0.284", "H 0.814 -0.151 -1.965", "H -1.865 2.364 -1.403", "H 1.365 3.572 -1.576", "H 2.360 -1.803 0.900", "H -2.942 -2.486 0.702", "H -1.396 -1.402 -2.493", "H -2.965 -0.375 -3.236", "H -1.773 0.499 -2.735", "H 0.390 2.230 1.574", "H 2.565 -3.399 1.255", "H 1.694 2.856 2.629", "H 1.054 -2.906 0.889", "H 0.669 3.914 2.113", "H 3.136 0.038 0.953", "H 2.374 -0.216 -0.380"], "intermediate 4": ["O 0.466 2.167 1.428", "Si 0.193 0.710 2.068", "O 0.660 0.668 3.616", "O -1.352 0.183 2.016", "O 0.992 -0.412 1.096", "Si 2.791 -0.308 0.390", "F 2.687 -1.913 0.333", "F 4.362 -0.298 -0.089", "F 3.112 0.516 1.740", "O 1.798 1.469 -3.171", "P 1.101 0.776 -1.938", "O 0.486 -0.488 -2.412", "O 0.149 1.791 -1.259", "O 2.251 0.566 -0.895", "O -1.303 -1.904 -1.300", "O -2.242 1.914 -1.795", "O -2.893 -0.196 -0.236", "O -0.113 -2.742 0.905", "H 0.355 2.247 0.454", "H 1.514 1.040 3.885", "H -1.941 0.351 2.768", "H 2.204 2.337 -2.997", "H -2.432 -0.032 0.621", "H -0.896 1.843 -1.554", "H 0.574 -1.344 1.038", "H -0.866 -2.331 -0.503", "H -0.583 -1.325 -1.753", "H -2.623 1.158 -1.277", "H -2.434 1.725 -2.728", "H -2.002 -1.260 -0.916", "H -3.799 -0.470 -0.020", "H 0.511 -3.487 0.858", "H -0.727 -2.951 1.629"], "saddle 6": ["O 0.683 1.774 1.650", "Si 0.047 0.344 2.069", "O 0.371 0.036 3.633", "O -1.587 0.234 1.924", "O 0.635 -0.775 1.006", "Si 2.799 -1.044 0.414", "F 2.233 -2.514 0.187", "F 4.355 -1.345 0.097", "F 2.978 -0.544 1.918", "O 2.452 1.298 -2.868", "P 1.487 0.728 -1.745", "O 0.666 -0.334 -2.395", "O 0.779 1.857 -1.032", "O 2.503 0.089 -0.694", "O -1.517 -1.344 -1.689", "O -1.556 2.571 -1.470", "O -2.799 0.574 -0.469", "O -0.867 -2.877 0.346", "H 0.764 1.936 0.675", "H 1.272 0.160 3.968", "H -2.147 0.513 2.665", "H 2.991 2.064 -2.600", "H -2.472 0.463 0.462", "H -1.727 3.392 -0.973", "H 0.091 -1.590 0.816", "H -1.310 -2.006 -0.958", "H -0.611 -0.908 -1.968", "H -2.133 1.826 -1.062", "H -0.546 2.290 -1.313", "H -2.079 -0.619 -1.262", "H -3.770 0.569 -0.439", "H -0.391 -3.704 0.161", "H -1.593 -3.116 0.945"], "saddle 7": ["O 0.519 2.209 1.449", "Si 0.232 0.750 2.104", "O 0.667 0.779 3.671", "O -1.360 0.315 2.096", "O 0.984 -0.382 1.190", "Si 3.110 -0.167 0.249", "F 2.983 -1.742 0.391", "F 4.614 -0.066 -0.314", "F 3.287 0.670 1.587", "O 1.607 1.216 -3.252", "P 1.065 0.551 -1.931", "O 0.541 -0.790 -2.243", "O 0.093 1.554 -1.236", "O 2.299 0.555 -0.951", "O -1.303 -2.275 -1.025", "O -2.450 1.536 -1.712", "O -2.727 -0.458 0.000", "O 0.124 -2.821 1.253", "H 0.409 2.259 0.479", "H 1.550 1.090 3.921", "H -1.957 0.680 2.770", "H 1.931 2.132 -3.174", "H -2.704 0.308 -0.651", "H -0.888 1.553 -1.501", "H 0.667 -1.348 1.247", "H -1.733 -2.884 -1.645", "H -0.615 -1.770 -1.536", "H -2.735 1.351 -2.623", "H -2.878 2.374 -1.464", "H -2.188 -1.236 -0.433", "H -2.217 -0.163 0.820", "H -0.468 -2.978 2.005", "H -0.460 -2.804 0.459"]}, "run_times": ["search by a learned potential (OrbMol-v2) plus a model of solvation (33 atoms): 846 s on 32 vCPUs (AMD EPYC).", "convergence of saddles, with the descents to their ends, by B3LYP-D4 in C-PCM water, in PySCF, 8 runs (33 atoms): 1,006 to 2,295 s each on 16 vCPUs (AMD EPYC, Intel Xeon).", "relaxation of the lowest candidates by B3LYP-D4 in C-PCM water, in PySCF, 9 runs (33 atoms): 94 to 1,369 s each on 16 vCPUs (AMD EPYC, Intel Xeon).", "vibrations by B3LYP-D4 in C-PCM water, in PySCF, 15 runs (33 atoms): 1,182 to 2,165 s each on 32 vCPUs (AMD EPYC, Intel Xeon).", "def2-TZVPD single points in PySCF, in four functionals in SMD water, and in ωB97M-V also in C-PCM and a vacuum, 15 runs (33 atoms): 1,164 to 2,012 s each on 8 vCPUs (AMD EPYC, Intel Xeon).", "search by a learned potential (OrbMol-v2) plus a model of solvation, 4 runs (11 to 21 atoms): 78 to 1,065 s each on 16 vCPUs (AMD EPYC, Intel Xeon).", "relaxation of the lowest candidates by B3LYP-D4 in C-PCM water, in PySCF, 4 runs (8 to 12 atoms): 57 to 437 s each on 4 vCPUs (AMD EPYC).", "vibrations by B3LYP-D4 in C-PCM water, in PySCF, 4 runs (11 to 21 atoms): 85 to 357 s each on 16 vCPUs (AMD EPYC, Intel Xeon).", "relaxation of the lowest candidates by B3LYP-D4 in C-PCM water, in PySCF, 2 runs (21 atoms): 169 to 338 s each on 8 vCPUs (AMD EPYC).", "def2-TZVPD single points in PySCF, in four functionals in SMD water, and in ωB97M-V also in C-PCM and a vacuum, 6 runs (8 to 21 atoms): 118 to 501 s each on 4 vCPUs (AMD EPYC, Intel Xeon).", "search by a learned potential (OrbMol-v2) plus a model of solvation, 2 runs (8 to 9 atoms): 161 to 208 s each on 4 vCPUs (AMD EPYC).", "vibrations by B3LYP-D4 in C-PCM water, in PySCF, 2 runs (8 to 9 atoms): 62 to 79 s each on 4 vCPUs (AMD EPYC)."]}